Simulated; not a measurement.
{"formula": "In2ZrI4Cl2", "space_group": "C2/m", "property": "spin–orbit splittings at the band edges", "method": {"name": "r²SCAN with spin–orbit coupling", "program": "dft", "known_error": "In our tests on 11 semiconductors with no atom heavier than tellurium, r²SCAN's split-off energies were typically 5% under the measured ones (in Carrier and Wei, arXiv:cond-mat/0403409), while its gaps are usually too narrow, and its spin splittings have had only one test against measurement (Sakano et al., arXiv:1205.3005)."}, "notes": ["The bands, and so the gap, were made self-consistent with spin–orbit coupling, with no atom moved.", "The crystal has an inversion, which with time reversal keeps every level twofold, so no band's spins are split.", "Coordinates of k are in the reciprocal axes of the conventional cell.", "The remaining notes are on the crystal's structure and ground state.", "The gap of a halide in r²SCAN+rVV10 is typically 25 to 35% too narrow, by our tests."], "caution": "The crystal's structure or ground state is in some doubt; see the notes after the results.", "structure": {"cell": {"a": 12.522, "b": 8.043, "c": 6.285, "beta": 96.97}, "sites": [["In", "4i", 0.3274, 0, 0.7689], ["Zr", "2a", 0, 0, 0], ["I", "8j", 0.1085, 0.2542, 0.784], ["Cl", "4i", 0.1464, 0, 0.2891]], "relaxed_in": "r²SCAN+rVV10", "starting_structure": "a calculated one from the Alexandria database"}, "values": {"r²SCAN_gap_without_the_coupling_eV": 1.78, "r²SCAN_gap_with_the_coupling_eV": 1.7, "valence_top_at": "zone-boundary point k = (0.5, 0.5, −0.5)", "conduction_bottom_at": "Γ", "valence_spin_splitting_meV": 0, "valence_spin_splitting_coefficient_α_eV_Å": 0, "conduction_spin_splitting_meV": 0, "conduction_spin_splitting_coefficient_α_eV_Å": 0}, "ground_state": {"method": "r²SCAN+rVV10", "program": "dft", "energy_above_hull_meV_per_atom": 28, "magnetic_order": "none"}, "notes_on_the_results": {"notes": ["Without the coupling, neither edge is a threefold level that lies clear of the other bands, so no split-off energy is given.", "The remaining notes are on the crystal's structure and ground state.", "The crystal's relaxation moved far from the starting structure."]}, "run_times": {"this_property": ["r²SCAN single point, 2 runs (9 atoms): 11 s (30 k-points) and 30 s (126 k-points) on 4 vCPUs (Intel Xeon).", "r²SCAN single point with band energies (9 atoms, 30 k-points, bands at 78 k-points): 9 s on 16 vCPUs (Intel Xeon).", "r²SCAN single point with band energies, 3 runs (9 atoms, 30 k-points): from 16 s (bands at 15 k-points) to 24 s (bands at 44 k-points) on 4 vCPUs (Intel Xeon), summing to 59 s.", "r²SCAN+SOC single point with band energies (9 atoms, 30 k-points, with a search for the band edges over many further k-points): 23 s on 16 vCPUs (Intel Xeon).", "Together these used 15 vCPU-minutes."]}}